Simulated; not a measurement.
{"formula": "Ba5Ge4", "space_group": "C2/m", "property": "electric field gradients and quadrupole couplings", "method": {"name": "r²SCAN", "program": "dft", "known_error": "In our tests on 74 crystals, 83 quadrupole couplings of various elements lay typically 10% from the measured ones, and within 25% four times in five, though small ones can be far off."}, "notes": ["The gradients are for atoms at rest. Vzz is the tensor's principal value of largest size. A coupling is the size of eQVzz/h, for the isotope's tabulated quadrupole moment Q (Stone, IAEA, INDC(NDS)-0833, 2021). A site's number counts its element's sites in the structure's order."], "caution": "Some of these results are doubtful; see the notes after them.", "structure": {"cell": {"a": 11.914, "b": 5.124, "c": 11.156, "beta": 112.91}, "sites": [["Ba", "2a", 0, 0, 0], ["Ba", "4i", 0.102, 0, 0.4004], ["Ba", "4i", 0.2416, 0, 0.8211], ["Ge", "4i", 0.3993, 0, 0.3894], ["Ge", "4i", 0.4491, 0, 0.1796]], "relaxed_in": "r²SCAN", "starting_structure": "a calculated one from the Alexandria database"}, "values": {"sites": {"Ba1": {"Vzz_1e21_V_per_m2": 26.5, "asymmetry": 0.3, "Vzz_axis": "at 90° to its shortest bond (to Ge)", "isotope": "137Ba", "quadrupole_coupling_size_MHz": 152, "highest_NQR_line_MHz": 76.8}, "Ba2": {"Vzz_1e21_V_per_m2": 4.62, "asymmetry": 0.59, "Vzz_axis": "towards a neighbouring Ba", "isotope": "137Ba", "quadrupole_coupling_size_MHz": 26.4, "highest_NQR_line_MHz": 13.9}, "Ba3": {"Vzz_1e21_V_per_m2": -3.8, "asymmetry": 0.26, "Vzz_axis": "at 66° to its shortest bond (to Ge)", "isotope": "137Ba", "quadrupole_coupling_size_MHz": 21.7, "highest_NQR_line_MHz": 11.0}, "Ge1": {"Vzz_1e21_V_per_m2": -11.3, "asymmetry": 0.73, "isotope": "73Ge", "quadrupole_coupling_size_MHz": 53.6, "highest_NQR_line_MHz": 8.52}, "Ge2": {"Vzz_1e21_V_per_m2": 9.08, "asymmetry": 0.88, "isotope": "73Ge", "quadrupole_coupling_size_MHz": 43.0, "highest_NQR_line_MHz": 6.7}}}, "ground_state": {"method": "r²SCAN", "program": "dft", "energy_above_hull_meV_per_atom": 34, "magnetic_order": "none"}, "notes_on_the_results": {"notes": ["At Ge1 and Ge2, a coarser mesh of k-points may change the gradient by up to a quarter, or by 0.04 × 10²¹ V/m² where it is small.", "Where the asymmetry is near 1, Vzz's sign and axis say little."]}, "run_times": {"this_property": ["r²SCAN single point with electric field gradients, 2 runs (9 atoms): 19 s (675 k-points) and 36 s (1,512 k-points) on 16 vCPUs (AMD EPYC)."]}}